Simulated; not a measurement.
{"formula": "Ca2Pt2Ga3Sn", "space_group": "Cm", "property": "surface energy and work function", "of": {"face": "(1 0 0)", "terminations": ["Ca, with Sn at 0.66 Å beneath it as cut", "Ca, with Ga at 0.71 Å beneath it as cut"]}, "method": {"name": "r²SCAN on a slab", "program": "dft", "known_error": "In our r²SCAN tests, work functions were 0.2 eV too low on average and up to 0.7 (37 faces of 16 crystals), and five elements' mean surface energies within 21% of measurement; compounds' are untested."}, "notes": ["The surface stress is rough: in our test on one face of a metal, it went from 0.8 to 1.9 N/m with the mesh and the thickness.", "The cut breaks 19.7 Ca–Ga (3.33 to 3.50 Å), 6.6 Ca–Pt (2.91 to 3.00 Å), 6.6 Ca–Sn (3.39 Å), 3.3 Ca–Ca (3.69 Å), 3.3 Ga–Ga (3.11 Å) and 3.3 Ga–Sn (3.06 Å) bonds per nm², for the two new faces together.", "The slab's two sides differ, so its energy and stress are their means, and any pair of numbers is in the order of the terminations.", "The slab is bare and stoichiometric. A learned potential (PET-OMat) chose its cut and starting positions, from which r²SCAN relaxed it, with its middle held. A reconstruction may have been missed, and no other thickness was tried.", "The values leave out spin–orbit coupling."], "structure": {"cell": {"a": 10.451, "b": 4.306, "c": 7.087, "beta": 90.29}, "sites": [["Ca", "2a", 0, 0, 0], ["Ca", "2a", 0.145, 0, 0.5268], ["Pt", "2a", 0.2779, 0, 0.0144], ["Pt", "2a", 0.8579, 0, 0.531], ["Ga", "2a", 0.4244, 0, 0.7192], ["Ga", "2a", 0.7131, 0, 0.8275], ["Ga", "2a", 0.7211, 0, 0.2159], ["Sn", "2a", 0.4371, 0, 0.319]], "relaxed_in": "r²SCAN", "starting_structure": "a calculated one from the Open Quantum Materials Database", "slab": {"atoms": 24, "thickness_A": 15.7, "surface_cell": {"a": 4.31, "b": 7.09, "gamma": 90.0}}}, "values": {"mean_surface_energy_J_per_m2": 0.82, "work_function_eV": [2.94, 2.84], "mean_tensile_surface_stress_averaged_over_directions_N_per_m": 0.5, "outer_atoms_move_out_from_slab_middle_A": [{"Ca": -0.12}, {"Ca": -0.13}]}, "ground_state": {"method": "r²SCAN", "program": "dft", "energy_above_hull_meV_per_atom": 8, "magnetic_order": "none"}, "run_times": {"this_property": ["The learned potential PET-OMat, first guess at the structure, which DFT may not use (8 atoms): 6 s on 4 vCPUs (AMD EPYC).", "The learned potential PET-OMat, screening and relaxations of candidate slabs, 3 runs (at most 112 atoms): from 23 s (1 face) to 2.6 min (14 faces) on 16 vCPUs, summing to 3.6 min.", "r²SCAN relaxation in a fixed cell, 4 runs (cell with vacuum): from 50 s (16 atoms, 81 k-points, 5 steps) to 3.7 min (40 atoms, 24 k-points, 6 steps) on 16 vCPUs (Intel Xeon), summing to 10 min.", "r²SCAN single point, 8 runs: from 41 s (16 atoms, 169 k-points, cell with vacuum) to 2.7 min (16 atoms, 780 k-points) on 16 vCPUs (Intel Xeon), summing to 12 min.", "Together these used 6.9 vCPU-hours.", "These runs were for 4 cuts of its faces together."]}}